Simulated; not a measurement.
{"material": "amorphous InGaZnO₄", "defect": "interstitial H", "method": "These results are calculated by density functional theory, in the hybrid HSE06 unless a key names another functional. The film is modelled by 6 periodic cells, with no surface, which were chosen from 8 for a low energy and a wide gap. First the learned potential PET-MAD-S 1.6 quenched them from the melt at about 60 K/ps, with springs to keep hot anions from pairing. r²SCAN then aged each by keeping whichever of over 100 local disturbances lowered it, and r²SCAN+rVV10 relaxed it to zero stress. Plain r²SCAN then relaxed its atoms once more. Each site is a random hollow of a cell. The film only relaxes about the defect, and isn't melted or annealed with it, so an impurity that was there during growth may be bonded otherwise. The search can move the defect by a bond or more, and to another place at each charge. Our plane-wave PAW DFT code relaxed each charge at fixed volume and spin, first in r²SCAN (500 eV) from distorted starts and from the neighbouring charges' structures, and then in HSE06 (450 eV) from the best of those, at the k-point (¼, ¼, ¼), with Γ too for the band edges. Spin–orbit coupling and zero-point motion are left out. Charged cells have Kumagai and Oba's correction, and vertical levels that of Gake et al., both in our own code, with the film's dielectric constants from perturbation theory in r²SCAN, at Γ in one to three of its cells.", "known_error": "In our tests, mostly on vacancies, H and main-group guests in oxides and nitrides, a site's thermodynamic level in HSE06 moved by 0.05 eV in VASP at the same structures (root mean square), by 0.2 in a cell four times as large, and by 0.2 with 60% more starts, which moved a mean of six sites by 0.1. Most hardly moved, and a few by 1 eV or more. Those starts moved HSE06's vertical levels by 0.4 eV, and formation energies in both HSE06 and r²SCAN by 0.2, apart from two sites in Si₃N₄. Where we compared them, HSE06's gaps of such cells lay from about 1.5 eV under measured ones (SiO₂ and AlN) to about 1 over (Nb₂O₅), so whether a level near an edge is in a real film's gap isn't settled.", "check_against_measurements": "In HSE06, eleven vertical levels in amorphous oxides were 0.9 eV from measured absorption, photoemission and detrapping energies (root mean square), which misses our bar of 0.6, though an absorption also has the attraction that these leave out. The error in a change was 1.2 eV, against 2.1 for predicting none. HSE06's thermodynamic levels in two silicate glasses failed against redox potentials in melts: under 80% of pairs were in order, and changes were worse than predicting none. A melt compensates each charge and these cells don't, and the errors follow the defect's charge, by about 1 eV for each unit.", "definitions": "A level is the Fermi level at which two relaxed charges are equal in energy, whatever barrier lies between them. A vertical level keeps the atoms of its first charge, and has no attraction between electron and hole. Each method's edges are its own highest filled and lowest empty levels of the same cell with nothing added. They can be tail states, and they and the film's own traps can lie on the miscoordinated atoms that a fast quench leaves. U is the level at which a charge gains an electron less that at which it loses one. It is given only at sites where every carrier is on or beside the defect, so its mean needn't be the difference of the mean levels. A carrier counts as spread if under about half of it lies in a sphere of 15 atoms' volume. So small a cell can't hold a shallow, hydrogen-like state. A state with no unpaired electron is spin-restricted. Each method has its own state of each charge, which is the lowest that it found, except that one with a spread carrier has to be 0.7 eV lower to count, and one with a carrier trapped elsewhere 0.5 eV. Charges that weren't tried can be lower, as the film itself can trap further carriers. A bond is any contact within 0.45 Å of the covalent radii's sum that no third atom bridges at over 80°. Formation energies have the Fermi level at the method's own valence edge, and exchange atoms with H₂ molecules. They leave out what the glass itself gained, where undoing the defect shows a gain.", "charges_tried": ["+1", "0", "−1"], "sites": 12, "levels": [{"charges": "+1/0", "above_valence_edge_in_hse06_ev": {"mean": 3.79, "sites": 1}, "below_conduction_edge_in_hse06_ev": {"mean": -1.01, "sites": 1}, "above_valence_edge_by_site_in_hse06_ev": [null, null, null, 3.79, null, null, null, null, null, null, null, null], "notes_on_hse06": ["At 11 of the 12 sites there is no value, as a carrier is spread over the cell at charge 0.", "At 1 of the 12 sites it lies above the conduction edge, so charge 0 is at best metastable.", "At 1 of the 12 sites the spin changes on the atoms beside the H, and hardly on the H itself."]}, {"charges": "0/−1", "above_valence_edge_in_hse06_ev": {"mean": 3.01, "sites": 1}, "below_conduction_edge_in_hse06_ev": {"mean": -0.22, "sites": 1}, "above_valence_edge_by_site_in_hse06_ev": [null, null, null, 3.01, null, null, null, null, null, null, null, null], "notes_on_hse06": ["At 7 of the 12 sites there is no value, as a carrier is spread over the cell at charge 0.", "At 4 of the 12 sites there is no value, as a carrier is spread over the cell at charge 0 and −1.", "At 1 of the 12 sites it lies above the conduction edge, so charge −1 is at best metastable.", "At 1 of the 12 sites the spin changes on the atoms beside the H, and hardly on the H itself."]}, {"charges": "+1/−1", "above_valence_edge_in_hse06_ev": {"mean": 3.46, "standard_deviation": 0.12, "sites": 8}, "below_conduction_edge_in_hse06_ev": {"mean": -0.79, "standard_deviation": 0.1, "sites": 8}, "above_valence_edge_by_site_in_hse06_ev": [3.45, null, 3.5, 3.4, 3.36, 3.6, null, 3.49, 3.61, null, 3.27, null], "above_valence_edge_in_r2scan_ev": {"mean": 2.44, "standard_deviation": 0.1, "sites": 5}, "notes_on_hse06": ["At 8 of the 12 sites it lies above the conduction edge, so charge −1 is at best metastable.", "At 4 of the 12 sites there is no value, as a carrier is spread over the cell at charge −1."]}], "vertical_levels": [{"from_charge": "0", "to_charge": "+1", "above_valence_edge_in_hse06_ev": {"mean": 2.11, "sites": 1}, "below_conduction_edge_in_hse06_ev": {"mean": 0.67, "sites": 1}, "above_valence_edge_by_site_in_hse06_ev": [null, null, null, 2.11, null, null, null, null, null, null, null, null], "notes_on_hse06": ["At 11 of the 12 sites there is no value, as a carrier lay away from the defect, the orbital nearest the gap wasn't the defect's, the changed state wasn't found on it, or a calculation failed. The mean leaves such sites out."]}, {"from_charge": "−1", "to_charge": "0", "above_valence_edge_in_hse06_ev": {"mean": 0.54, "standard_deviation": 0.6, "sites": 8}, "below_conduction_edge_in_hse06_ev": {"mean": 2.13, "standard_deviation": 0.54, "sites": 8}, "above_valence_edge_by_site_in_hse06_ev": [0.65, null, 0.53, 1.95, 0.12, 0.2, null, 0.32, 0.29, null, 0.23, null], "notes_on_hse06": ["At 4 of the 12 sites there is no value, as a carrier lay away from the defect, the orbital nearest the gap wasn't the defect's, the changed state wasn't found on it, or a calculation failed. The mean leaves such sites out."]}], "u_by_charge_in_hse06_ev": {"0": {"mean": -0.79, "sites": 1}}, "states_in_hse06": [{"charge": "+1", "sites_by_where_its_carriers_lie": {"on or beside the defect": 12}, "sites_where_it_is_the_lowest_of_the_charges_tried_somewhere_in_the_gap": 12, "sites_by_unpaired_electrons": {"0": 12}, "bonds_of_the_added_H": {"O": {"mean_number": 1.0, "mean_length_angstrom": 0.98}}, "formation_energy_in_hse06_ev": {"mean": -3.11, "standard_deviation": 0.21, "sites": 12}, "formation_energy_in_r2scan_ev": {"mean": -2.17, "standard_deviation": 0.2, "sites": 12}}, {"charge": "0", "sites_by_where_its_carriers_lie": {"some spread over the cell": 11, "on or beside the defect": 1}, "sites_where_it_is_the_lowest_of_the_charges_tried_somewhere_in_the_gap": 0, "sites_by_unpaired_electrons": {"1": 1}, "sites_by_element_with_most_spin": {"In": 1}, "spin_on_the_added_H_where_the_state_has_unpaired_electrons": {"mean": 0.05, "sites": 1}, "bonds_of_the_added_H": {"O": {"mean_number": 1.0, "mean_length_angstrom": 0.96}}, "formation_energy_in_hse06_ev": {"mean": 0.73, "sites": 1}}, {"charge": "−1", "sites_by_where_its_carriers_lie": {"on or beside the defect": 8, "some spread over the cell": 4}, "sites_where_it_is_the_lowest_of_the_charges_tried_somewhere_in_the_gap": 0, "sites_by_unpaired_electrons": {"0": 8}, "bonds_of_the_added_H": {"Zn": {"mean_number": 0.8, "mean_length_angstrom": 1.71}, "In": {"mean_number": 0.5, "mean_length_angstrom": 1.85}, "Ga": {"mean_number": 0.2, "mean_length_angstrom": 1.9}, "O": {"mean_number": 0.1, "mean_length_angstrom": 0.96}}, "formation_energy_in_hse06_ev": {"mean": 3.9, "standard_deviation": 0.27, "sites": 8}, "formation_energy_in_r2scan_ev": {"mean": 2.83, "standard_deviation": 0.31, "sites": 5}}], "film": {"cells": 6, "atoms_in_a_cell": {"Ga": 15, "In": 15, "O": 60, "Zn": 15}, "atoms_of_all_its_cells_by_number_of_bonds_in_r2scan": {"Ga": {"4": 48, "5": 37, "6": 5}, "In": {"5": 43, "6": 47}, "O": {"2": 1, "3": 147, "4": 210, "5": 2}, "Zn": {"3": 1, "4": 60, "5": 28, "6": 1}}, "density_in_r2scan_rvv10_g_per_cm3": 6.09, "static_dielectric_constant_in_r2scan": 12.78, "electronic_dielectric_constant_in_r2scan": 4.14, "gap_in_hse06_ev": 2.69, "gap_in_r2scan_ev": 1.5, "cells_found_to_trap_one_hole_stably_with_nothing_added_in_hse06": "6 of 6", "level_of_that_hole_above_valence_edge_in_hse06_ev": {"mean": 0.62, "standard_deviation": 0.11, "sites": 6}, "cells_found_to_trap_one_electron_stably_with_nothing_added_in_hse06": "0 of 6"}, "run_times": ["a batch of r²SCAN relaxations in our DFT code, 184 runs (105 to 106 atoms): 16 to 1,263 s each on 16 vCPUs (AMD EPYC).", "a batch of r²SCAN single points in our DFT code, 6 runs (105 atoms): 10 to 14 s each on 16 vCPUs (AMD EPYC).", "a batch of HSE06 relaxations in our DFT code, 65 runs (2 to 106 atoms): 13 to 1,275 s each on 16 vCPUs (AMD EPYC).", "a batch of HSE06 single points in our DFT code, 14 runs (105 to 106 atoms): 35 to 313 s each on 16 vCPUs (AMD EPYC)."]}